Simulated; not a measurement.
{"title": "Hydrogen abstraction by a radical, on α-cristobalite SiO₂(101) with 4.9 single silanols per nm²: first Hf(NEt₂)₄ binds at O–H and loses NEt₂ as HNEt₂; and in this step the radical H takes a hydrogen from the grafted group's NEt₂", "sort": "hydrogen abstraction by a radical", "process": "Steps of this sort occur in a plasma's half-cycle of atomic layer deposition. These molecules and this surface are one of many combinations that were calculated for comparison, and need not be a working process.", "equation": "O–Hf(NEt₂)₃* + H → O–Hf(NEt₂)₂(NEtCHMe)* + H₂", "notation": "A star marks what is bound to the surface. The atoms before a grafted atom count the surface's hydrogens that its ligands have taken, and it may be bonded to more. NEt₂ is diethylamido.", "surface": "α-cristobalite SiO₂(101) with 4.9 single silanols per nm², carrying the product of O–H* + Hf(NEt₂)₄ → O–Hf(NEt₂)₃* + HNEt₂. Its Hf atom is bonded to one O and one OH of the face's own", "molecules": ["Hf(NEt₂)₄, tetrakis(diethylamido)hafnium", "H, hydrogen atom"], "series": [{"series": "on α-cristobalite SiO₂(101) with 4.9 single silanols per nm²: first M(NEt₂)₄ binds at O–H and loses NEt₂ as HNEt₂; and in this step the radical H takes a hydrogen from the grafted group's NEt₂", "what_changes": "the central atom M", "here": "Hf"}, {"series": "on α-cristobalite SiO₂(101) with 4.9 single silanols per nm²: first HfL₄ binds at O–H and loses L as HL; and in this step the radical H takes a hydrogen from the grafted group's L", "what_changes": "the ligand L", "here": "NEt₂"}, {"series": "on α-cristobalite SiO₂(101) with 4.9 single silanols per nm²: first Hf(NEt₂)₄ binds at O–H and loses NEt₂ as HNEt₂; and in this step the radical R takes a hydrogen from the grafted group's NEt₂", "what_changes": "the radical R", "here": "H"}], "method": {"slab": "The slab was cut from the bulk crystal, with two sheets of tetrahedra. Its lowest layers are held at the bulk's places, and their cut bonds are capped with H. Its top was annealed with the learned potential PET-MAD-S 1.6, and r²SCAN+rVV10 then chose among several forms. The cell has r²SCAN+rVV10's own lattice constants. For this record DFT relaxed all but the 40 held atoms of the slab's 157 (HfSi₃₂C₁₂H₄₅N₃O₆₄), in a periodic cell of 12.86 by 12.86 Å at 99° (1.63 nm²) that is 27.5 Å high.", "dft": "Plane-wave PAW DFT in our DFT code, with a cutoff of 540 eV (around which the plane waves fade out), the Γ point alone, Gaussian smearing of 0.01 eV and a dipole correction. Each gas is one molecule in a box, at the same cutoff. Structures were converged on r²SCAN+rVV10's own forces, to 0.03 eV/Å unless a doubt says otherwise, by our optimiser, in which a learned potential only chooses the next point. Each energy is then a single point with a search for lower electronic states, magnetic ones included. The values in HSE06-D3(BJ), rev-vdW-DF2, RPBE and ωB97M-V are such single points on r²SCAN+rVV10's structures, and not those methods' own minima or saddles. RPBE has no dispersion term, so can put a state that dispersion binds, as it does a large adsorbed molecule, far too high.", "search": "The radical was set down by rule at the 2 most open sites, and the path was sought in DFT from there, with no wider search. Another path, or another reaction altogether, may exist.", "zero_point_terms": "They are harmonic, from the vibrations of 9 atoms at and around the reacting bonds, with all the others held. Each is for r²SCAN+rVV10's own states, and needn't suit a method whose value is between others.", "warnings": "The optimiser's points go through the program's interface for dynamics, which can warn of a trajectory's energy whenever the search jumps to an unrelated structure. A real change of electronic state at a given structure shows against its single point, and is then listed as a doubt."}, "known_errors": ["This sort of step hasn't been checked against measurements. Where 17 of our saddles' energies from the gas were set against experiments, mostly for small molecules on silicon and metals, r²SCAN+rVV10 was off by 0.38 eV on average (70% of their mean size), and too low in 16. On the same structures the error was 0.30 eV (55%) in rev-vdW-DF2, 0.28 eV (51%) in RPBE.", "On our structures, mostly of non-metals, VASP's single points repeated 133 of r²SCAN+rVV10's barriers to 0.008 eV on average (1% of their mean size), and 159 reaction energies to 0.012 eV (1%). A finer k-mesh moved such values by under 0.01 eV on average (under 1%), and by 0.17 eV at most.", "Energies are electronic ones, extrapolated to no smearing, with no zero-point, thermal or entropy terms and no spin–orbit coupling. They hold for this slab and coverage, and the slab's size wasn't varied for this case."], "reacting_bonds": {"site_and_mechanism": "from a CH₂ bonded to one C and one N", "bonds_to_form": ["H158–H153"], "bonds_to_break": ["C146–H153"]}, "outcome": "No barrier was found along this path. DFT followed it downhill to the reacted state. It starts 0.07 eV below the reactants apart, with the gas's nearest atom 2.0 Å from one of the surface's. The path's largest rise is from the path's end to the products apart.", "values": [{"quantity": "barrier from the path's start to its end", "definition": "No saddle was found, in r²SCAN+rVV10. The other methods didn't test that.", "eV": {"r²SCAN+rVV10": 0.0}}, {"quantity": "largest rise", "definition": "Each method's own largest rise from one state to a later one, between the reactants and the products, among the states that it calculated. In r²SCAN+rVV10 it's from the path's end to the products apart.", "eV": {"r²SCAN+rVV10": 0.05, "HSE06-D3(BJ)": 0.06, "rev-vdW-DF2": 0.04, "RPBE": 0.0, "ωB97M-V": 0.06}, "agreement": "The slab's 4 methods with dispersion span 0.02 eV.", "zero_point_term_to_add_eV": {"r²SCAN+rVV10": -0.06}}, {"quantity": "reaction energy", "definition": "The energy of the products apart less that of the reactants apart. It's negative where the step releases energy. The surface after was relaxed from this path's end, and may not be in its lowest form.", "eV": {"r²SCAN+rVV10": -0.79, "HSE06-D3(BJ)": -0.61, "rev-vdW-DF2": -0.89, "RPBE": -0.83, "ωB97M-V": -0.61}, "agreement": "The slab's 4 methods with dispersion agree on the sign, and span 0.28 eV, or 35% of r²SCAN+rVV10's value. RPBE, without dispersion, has the same sign as r²SCAN+rVV10.", "zero_point_term_to_add_eV": {"r²SCAN+rVV10": -0.08}}, {"quantity": "reaction energy before anything leaves", "definition": "The energy of the path's end less that of the reactants apart.", "eV": {"r²SCAN+rVV10": -0.83, "HSE06-D3(BJ)": -0.67, "rev-vdW-DF2": -0.94, "RPBE": -0.77, "ωB97M-V": -0.67}, "agreement": "The slab's 4 methods with dispersion agree on the sign, and span 0.27 eV, or 33% of r²SCAN+rVV10's value. RPBE, without dispersion, has the same sign as r²SCAN+rVV10.", "zero_point_term_to_add_eV": {"r²SCAN+rVV10": -0.02}}, {"quantity": "desorption energy of what leaves", "definition": "The energy of the products apart less that of the path's end. It includes the surface's relaxation afterwards, and no barrier to it was searched for.", "eV": {"r²SCAN+rVV10": 0.05, "HSE06-D3(BJ)": 0.06, "rev-vdW-DF2": 0.04, "RPBE": -0.05, "ωB97M-V": 0.06}, "agreement": "The slab's 4 methods with dispersion agree on the sign, and span 0.02 eV. RPBE, without dispersion, has the opposite sign to r²SCAN+rVV10.", "zero_point_term_to_add_eV": {"r²SCAN+rVV10": -0.06}}], "notes": ["A separate search over sites and conformers found no product of this equation alone that lies more than 0.05 eV below this path's."], "states": {"about": "All of these are r²SCAN+rVV10's, unless a key names another method. An atom's number is its place in the cell, and a bonded neighbour is any atom within about 1.3 times the sum of the covalent radii, which at a saddle can be a mere contact. Energies count from the surface before the step, with any arriving gas far away. Stiff vibrations are the harmonic ones above 1300 cm⁻¹, of the atoms around the reacting bonds alone. Atoms' moments are Hirshfeld's. A slab's gap and edges are those of the whole thin slab at its k-points, surface states and underside included, so they aren't the material's own. Where a molecule has no bound empty level, its LUMO is a state of its box. The dipole is the whole cell's, and is positive where its positive end is on top.", "in_order": [{"state": "the surface before the step", "is": "a minimum", "lengths_Å": {"C146–H153": 1.1}, "bonded_neighbours_Å": {"C146": "H154 1.10, H153 1.10, N145 1.46, C147 1.53", "H153": "C146 1.10"}, "bader_charges_e": {"C146": 0.4, "H153": -0.02}, "gap_eV": {"r²SCAN+rVV10": 3.78, "HSE06-D3(BJ)": 4.58}, "band_edges_from_the_vacuum_eV": {"r²SCAN+rVV10": {"highest_filled": -4.93, "lowest_empty": -1.16}, "HSE06-D3(BJ)": {"highest_filled": -5.55, "lowest_empty": -0.97}}, "dipole_e_Å": 0.32}, {"state": "the arriving gas", "is": "an atom of H", "bonded_neighbours_Å": {"H158": "none"}, "bader_charges_e": {"H158": 0.0}, "moments_muB": {"molecule": 1.0, "H158": 1.0}}, {"state": "the path's start", "is": "no minimum, but the point from which DFT's free relaxation began, as a rule placed it", "energy_eV": -0.07, "lengths_Å": {"H158–H153": 2.01, "C146–H153": 1.11}}, {"state": "the path's end", "is": "a minimum", "energy_eV": -0.83, "lengths_Å": {"H158–H153": 0.74, "C146–H153": 2.89}, "bonded_neighbours_Å": {"C146": "H154 1.09, N145 1.38, C147 1.49", "H153": "H158 0.74", "H158": "H153 0.74"}, "bader_charges_e": {"C146": 0.33, "H153": 0.01, "H158": -0.01}, "moments_muB": {"cell": 1.0, "C146": 0.43, "N145": 0.17}, "gap_eV": {"r²SCAN+rVV10": 1.54, "HSE06-D3(BJ)": 2.27}, "dipole_e_Å": 0.34}, {"state": "the surface after the step", "is": "a minimum", "stiff_vibrations_per_cm": [1388, 1428, 1467, 1485, 2953, 3036, 3098, 3114], "bonded_neighbours_Å": {"C146": "H154 1.09, N145 1.38, C147 1.49"}, "bader_charges_e": {"C146": 0.33}, "moments_muB": {"cell": 1.0, "C146": 0.43, "N145": 0.17}, "gap_eV": {"r²SCAN+rVV10": 1.55, "HSE06-D3(BJ)": 2.28}, "band_edges_from_the_vacuum_eV": {"r²SCAN+rVV10": {"highest_filled": -3.3, "lowest_empty": -1.75}, "HSE06-D3(BJ)": {"highest_filled": -3.74, "lowest_empty": -1.46}}, "dipole_e_Å": 0.36}, {"state": "the leaving gas", "is": "a molecule of H₂", "lengths_Å": {"H158–H153": 0.74}, "stiff_vibrations_per_cm": [4431], "bonded_neighbours_Å": {"H153": "H158 0.74", "H158": "H153 0.74"}, "bader_charges_e": {"H153": 0.0, "H158": 0.0}, "homo_lumo_gap_eV": {"r²SCAN+rVV10": 10.91, "HSE06-D3(BJ)": 11.49}}]}, "structures": {"about": "Positions in Å of the reacting groups and the atoms that hold them, with the vacuum along +z. The slab is periodic in its plane, so two bonded atoms may be printed a cell apart. The minima and saddles are r²SCAN+rVV10's.", "the path's start": "N145 3.64 10.33 16.53; C146 4.71 10.77 17.41; C147 6.11 10.31 16.99; H153 4.52 10.42 18.44; H154 4.71 11.86 17.46; H158 4.07 9.85 20.31", "the path's end": "N145 3.80 10.35 16.47; C146 5.09 10.73 16.80; C147 6.11 9.80 17.37; H153 3.99 10.65 19.47; H154 5.21 11.79 17.00; H158 3.80 10.43 20.15"}, "run_times": ["search for the lowest product with the learned potential PET-MAD and D3(BJ), 2 runs (158 to 173 atoms): 785 to 1,316 s each on 16 vCPUs (AMD EPYC).", "first guesses at the step's saddles with the learned potential PET-MAD and D3(BJ) (173 atoms): 710 s on 16 vCPUs (Intel Xeon).", "relaxations with a learned potential, and not DFT (157 atoms): 65 s on one shared H100.", "checks of the proposed structures with the learned potential PET-MAD and D3(BJ) (173 atoms): 97 s on 8 vCPUs (AMD EPYC).", "r²SCAN+rVV10 relaxation in our DFT code, with the learned potential PET-MAD choosing the steps, 11 runs (112 to 157 atoms): 40 to 838 s each on 16 vCPUs (AMD EPYC, Intel Xeon).", "r²SCAN+rVV10 single point in our DFT code, with a search for lower electronic states, 13 runs (112 to 158 atoms): 43 to 489 s each on 16 vCPUs (AMD EPYC, Intel Xeon).", "r²SCAN+rVV10 relaxation of a molecule in our DFT code, with the learned potential PET-MAD choosing the steps (61 atoms): 201 s on 16 vCPUs (AMD EPYC).", "r²SCAN+rVV10 single point of a molecule in our DFT code, with a search for lower electronic states (61 atoms): 147 s on 16 vCPUs (AMD EPYC).", "r²SCAN+rVV10 relaxation of a molecule in our DFT code, with the learned potential PET-MAD choosing the steps, 2 runs (1 to 2 atoms): 11 to 27 s each on 8 vCPUs (AMD EPYC).", "r²SCAN+rVV10 single point of a molecule in our DFT code, with a search for lower electronic states, 2 runs (1 to 2 atoms): 18 to 27 s each on 8 vCPUs (AMD EPYC).", "r²SCAN+rVV10 search for saddles and their ends in our DFT code, with the learned potential PET-MAD choosing the steps (158 atoms): 5,768 s on 16 vCPUs (AMD EPYC).", "rev-vdW-DF2 single point of a molecule in our DFT code, with a search for lower electronic states, 2 runs (1 to 2 atoms): 17 to 18 s each on 8 vCPUs (AMD EPYC, Intel Xeon).", "RPBE single point of a molecule in our DFT code, with a search for lower electronic states, 2 runs (1 to 2 atoms): 5 to 10 s each on 8 vCPUs (AMD EPYC).", "HSE06-D3(BJ) single point of a molecule in our DFT code, with a search for lower electronic states, 2 runs (1 to 2 atoms): 9 s each on 8 vCPUs (AMD EPYC).", "ωB97M-V single point of a molecule in our DFT code, with a search for lower electronic states, 2 runs (1 to 2 atoms): 29 to 31 s each on 8 vCPUs (AMD EPYC).", "rev-vdW-DF2 single point in our DFT code, with a search for lower electronic states (157 atoms): 160 s on 16 vCPUs (AMD EPYC 9755).", "RPBE single point in our DFT code, with a search for lower electronic states (157 atoms): 36 s on 16 vCPUs (AMD EPYC).", "HSE06-D3(BJ) single point in our DFT code, with a search for lower electronic states (157 atoms): 1,046 s on 16 vCPUs (Intel Xeon).", "ωB97M-V single point in our DFT code, with a search for lower electronic states (157 atoms): 661 s on 16 vCPUs (AMD EPYC).", "rev-vdW-DF2 single points on 2 structures in our DFT code, with a search for lower electronic states (158 atoms): 367 s on 16 vCPUs (Intel Xeon).", "RPBE single points on 2 structures in our DFT code, with a search for lower electronic states (158 atoms): 303 s on 16 vCPUs (Intel Xeon).", "HSE06-D3(BJ) single points on 2 structures in our DFT code, with a search for lower electronic states (158 atoms): 590 s on 16 vCPUs (AMD EPYC).", "ωB97M-V single points on 2 structures in our DFT code, with a search for lower electronic states (158 atoms): 1,764 s on 16 vCPUs (AMD EPYC).", "r²SCAN+rVV10 force constants by finite differences in our DFT code, 3 runs (156 to 158 atoms): 1,356 to 2,005 s each on 16 vCPUs (Intel Xeon).", "r²SCAN+rVV10 force constants by finite differences in our DFT code, 2 runs (1 to 2 atoms): 22 to 34 s each on 8 vCPUs (AMD EPYC)."]}